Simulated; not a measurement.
{"formula": "Ti9O17", "space_group": "P-1", "property": "surface energy and band edges", "of": {"face": "(0 0 1)", "terminations": ["O, with O at 0.35 Å and 2 Ti at 0.54 Å beneath it as cut", "O, with TiO at 0.43 Å beneath it as cut"]}, "method": {"name": "r²SCAN+U (U = 1.4 eV on Ti) on a slab", "program": "dft"}, "notes": ["The cut breaks 16.0 Ti–O (1.89 to 2.04 Å) bonds per nm², for the two new faces together.", "The slab's two sides differ, so its energy and stress are their means, and any pair of numbers is in the order of the terminations.", "In the slab, the orbitals that have a U started from the crystal's own filling. The free atoms were slightly shaken. The outer ions' other fillings weren't searched, and one may lie lower.", "The slab is bare and stoichiometric. A learned potential (PET-OMat) chose its cut and starting positions, from which r²SCAN+U relaxed it, with its middle held.", "The remaining notes are on the crystal's structure and ground state.", "r²SCAN+U can choose the wrong magnetic order, or give one to a crystal that really has none.", "A U can give moments to a compound with one d electron that really has none, as it does the metal SrVO₃, and VO₂, whose ions really pair."], "caution": "Some of these results are doubtful; see the notes after them.", "values": {"mean_surface_energy_J_per_m2": null, "ionisation_energy_eV": null, "electron_affinity_eV": null}, "structure": {"cell": {"a": 5.552, "b": 7.138, "c": 14.78, "alpha": 96.51, "beta": 90.69, "gamma": 108.36}, "sites": [["Ti", "1a", 0, 0, 0], ["Ti", "1c", 0, 0.5, 0], ["Ti", "2i", 0.1576, 0.399, 0.7749], ["Ti", "2i", 0.1652, 0.9017, 0.7738], ["Ti", "2i", 0.252, 0.4093, 0.3385], ["Ti", "2i", 0.2609, 0.9103, 0.3436], ["Ti", "2i", 0.2964, 0.3107, 0.5418], ["Ti", "2i", 0.3032, 0.8104, 0.5451], ["Ti", "2i", 0.4192, 0.8027, 0.1174], ["Ti", "2i", 0.4274, 0.3, 0.1101], ["O", "2i", 0.0384, 0.8224, 0.4543], ["O", "2i", 0.0416, 0.1144, 0.7281], ["O", "2i", 0.0503, 0.6304, 0.1252], ["O", "2i", 0.0944, 0.7578, 0.6432], ["O", "2i", 0.1294, 0.2881, 0.0368], ["O", "2i", 0.1412, 0.6156, 0.3065], ["O", "2i", 0.1985, 0.2629, 0.2241], ["O", "2i", 0.2111, 0.0278, 0.8933], ["O", "2i", 0.2851, 0.686, 0.8049], ["O", "2i", 0.2948, 0.0157, 0.0788], ["O", "2i", 0.2924, 0.5317, 0.4772], ["O", "2i", 0.3481, 0.1882, 0.4051], ["O", "2i", 0.351, 0.6625, 0.987], ["O", "2i", 0.384, 0.449, 0.658], ["O", "2i", 0.4663, 0.1131, 0.5694], ["O", "2i", 0.4576, 0.413, 0.8439], ["O", "2i", 0.4885, 0.9487, 0.2495]], "relaxed_in": "r²SCAN+U (U = 1.4 eV on Ti)", "starting_structure": "a measured one from the Crystallography Open Database", "slab": {"atoms": 52, "thickness_A": 14.7, "surface_cell": {"a": 5.55, "b": 7.14, "gamma": 108.4}}}, "ground_state": {"method": "r²SCAN+U", "program": "dft", "energy_above_hull_meV_per_atom": 5, "magnetic_order": "antiferromagnetic"}, "notes_on_the_results": {"notes": ["The slab, or the cell that it's set against, may not have kept the crystal's state of spins and orbitals. So its figures are unreliable, and none is given as a value."], "on_the_method": {"known_error": "None applies, since it gives no value."}}, "run_times": {"this_property": ["The learned potential PET-OMat, first guess at the structure, which DFT may not use (52 atoms): 18 s on 4 vCPUs (AMD EPYC).", "The learned potential PET-OMat, screening and relaxations of candidate slabs, 5 runs: from 7 s (at most 96 atoms) to 12 min (at most 200 atoms, 11 faces) on 16 vCPUs, summing to 18 min.", "r²SCAN+U single point, with its SCF unconverged, 3 runs (spin-polarised, cell with vacuum): from 2.5 h (156 atoms, 12 k-points) to 6.0 h (260 atoms, 8 k-points) on 32 vCPUs, summing to 12 h.", "r²SCAN+U single point, out of memory, 3 runs (spin-polarised, cell with vacuum): from 21 s to 97 s (both of those: 260 atoms, 8 k-points) on 32 vCPUs, summing to 2.6 min.", "r²SCAN+U single point, unfinished (260 atoms, 8 k-points, spin-polarised, cell with vacuum): 51 min on 32 vCPUs (AMD EPYC).", "r²SCAN+U single point, 10 runs (spin-polarised): from 39 s (52 atoms, 9 k-points, cell with vacuum) to 9.7 min (104 atoms, 24 k-points, cell with vacuum) on 16 vCPUs (AMD EPYC), summing to 43 min.", "r²SCAN+U single point, 2 runs (156 atoms, spin-polarised, cell with vacuum): 18 min (12 k-points) and 2.6 h (30 k-points) on 32 vCPUs.", "r²SCAN+U relaxation in a fixed cell, 5 runs (spin-polarised): from 6.2 min (52 atoms, 16 k-points, cell with vacuum, 8 steps) to 9.3 min (52 atoms, 16 k-points, cell with vacuum, 14 steps) on 16 vCPUs (AMD EPYC), summing to 39 min.", "r²SCAN+U single point with band energies, 3 runs (spin-polarised): from 35 s (52 atoms, 18 k-points, bands at 1 k-point) to 7.8 min (104 atoms, 24 k-points, bands at 29 k-points, cell with vacuum) on 16 vCPUs (AMD EPYC), summing to 9.4 min.", "HSE06 single point with band energies (52 atoms, 18 k-points, bands at 5 k-points, spin-polarised): 3.6 min on 32 vCPUs (AMD EPYC).", "HSE06 single point (52 atoms, 9 k-points, spin-polarised, cell with vacuum): 42 min on 16 vCPUs (AMD EPYC).", "Together these used 560 vCPU-hours.", "These runs were for 7 cuts of its faces together."]}}